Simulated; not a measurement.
{"subject": "Segregation of Cu to the coincidence interface of Ir(111) with β-Si3N4(0001)", "series": ["Guests at the coincidence interface of Ir(111) with β-Si3N4(0001), in which the guest changes", "Cu at the interfaces of Ir (fcc), in which the other material or the faces that meet changes"], "method": "Plane-wave PAW r²SCAN, at a cutoff of 570 eV, with no spin–orbit coupling, zero-point energy or entropy. The periodic cell has 293 sites and one guest for every 1.60 nm² of the interface, 13.6 Å from its images. Its size is fixed, and its second interface, whose atoms are held, is 10.9 Å away across the Ir. The learned potential PET-MAD proposed forms at the interface from 65 starts. r²SCAN relaxed 7 of those forms, mostly the likeliest to be lowest. The perfect crystal, in a cell of 108 sites, was searched likewise. The starts had the guest both on sites and in holes, and an atom that it replaces goes to the perfect crystal. A guest beside a vacancy wasn't tried, and a large one may lie lower there. Nor was it tried on the sites of the Si3N4 or inside that, where it may lie lower. Relaxations ran to 0.015 eV/Å, looser than the program's default, on 2 k-points with a Gaussian smearing of 0.25 eV. Each energy is a single point on 16 k-points, at a smearing of 0.15 eV, with a search for lower electronic states, extrapolated to no smearing. In those the program solves a few k-points and interpolates to the rest, which isn't its default, and the search's trials take a coarser mesh. The other cells' meshes are about as dense. The other methods are such single points on r²SCAN's lowest structures, scaled to their own volume of Ir: PBEsol (480 eV, lengths × 0.9959) and RPBE (480 eV, lengths × 1.011). Neighbours are an element's atoms up to 1.25 times as far as its nearest. A segregation energy is a form's energy less that of the guest's lowest form in the perfect crystal, so a negative one means that the interface binds it. Whether the guest would dissolve or precipitate isn't tested.", "known_errors": "In our tests on 6 cases at interfaces, twice the area moved the lowest segregation energy by 0.04 eV on average (8% of the mean size, and at most 0.11 eV), and the change in the work of separation by 0.07 eV on average (8% of the mean size, and at most 0.18 eV). Harder searches on other potentials found a form over 0.05 eV lower, in the bulk or at the interface, in none of 20 random cases, and on the faces in 4 of 20. None of those tests had a compound wire or SiO2. ", "lab_check": "Too few measurements could be compared to pass or fail our segregation energies at interfaces. Against the only one, a loosely measured enthalpy at Al's interface with Al₂O₃, r²SCAN bound the guest too weakly, by 57% of the measured size.", "clean_interface": {"method": "r²SCAN", "surface_cells_of_wire_and_partner": [25, 3], "angle_between_their_shortest_lattice_vectors_deg": 30.0, "wire_strain_percent": 0, "partner_principal_strains_percent": [3.2, 3.2], "wire_thickness_A": 10.9, "partner_thickness_A": 12.0, "wire_atoms_in_a_full_layer": 25, "wire_atoms_added_at_the_interface": 0, "wires_outer_layers": [{"atoms": 25, "spacing_from_the_partners_first_layer_A": 2.03}], "pairs_across_the_interface": {"Ir-N": {"shortest_A": 2.04, "within_2.54_A": {"pairs_per_nm2": 9.4, "mean_A": 2.15}}, "Ir-Si": {"shortest_A": 2.26, "within_3.02_A": {"pairs_per_nm2": 13.7, "mean_A": 2.55}}}, "work_of_separation_J_m2": 2.36, "work_of_parting_one_layer_within_the_wire_J_m2": 4.24, "found_by": "learned potentials' searches over translations and the number of the wire's atoms, with the lowest forms relaxed in r²SCAN. The orientation and termination were chosen, and the interface was kept sharp."}, "in_the_perfect_crystal": [{"form": "in place of Ir", "r²SCAN": {"site_without_the_guest": {"neighbours": "12 Ir at a mean 2.72 Å", "Voronoi_volume_A3": 14.2}, "guest_to_neighbours_A": {"Ir": [2.71, 2.71, 2.71, 2.71, 2.71, 2.72, 2.72, 2.72, 2.72, 2.72, 2.72, 2.72]}, "guest_Voronoi_volume_A3": 14.2, "largest_move_of_the_host_A": 0.02, "guest_Bader_charge_e": 0.39}}], "at_the_interface": [{"form": "in place of Ir, 1.1 Å from the plane", "such_places_per_nm2": 0.62, "r²SCAN": {"site_without_the_guest": {"neighbours": "9 Ir at a mean 2.69 Å, 4 N at a mean 3.37 Å and 5 Si at a mean 3.89 Å", "Voronoi_volume_A3": 16.2}, "guest_to_neighbours_A": {"Ir": [2.55, 2.57, 2.67, 2.73, 2.73, 2.73, 2.75, 2.77, 2.81], "N": [3.09, 3.25, 3.44, 3.5], "Si": [3.44, 3.66, 3.81, 4.07, 4.24]}, "guest_Voronoi_volume_A3": 16.2, "largest_move_of_the_host_A": 0.05, "guest_Bader_charge_e": 0.38, "segregation_energy_eV": -0.79}}, {"form": "in place of Ir, 1.1 Å from the plane (the roomiest site)", "such_places_per_nm2": 0.62, "r²SCAN": {"site_without_the_guest": {"neighbours": "9 Ir at a mean 2.67 Å, 3 N at a mean 3.32 Å and 2 Si at a mean 3.48 Å", "Voronoi_volume_A3": 16.7}, "guest_to_neighbours_A": {"Ir": [2.61, 2.62, 2.66, 2.67, 2.7, 2.72, 2.73, 2.73, 2.74], "N": [3.07, 3.31, 3.42], "Si": [3.31, 3.53]}, "guest_Voronoi_volume_A3": 16.8, "largest_move_of_the_host_A": 0.03, "guest_Bader_charge_e": 0.37, "segregation_energy_eV": -0.7}}, {"form": "in place of Ir, 1.1 Å from the plane", "such_places_per_nm2": 0.62, "r²SCAN": {"site_without_the_guest": {"neighbours": "9 Ir at a mean 2.69 Å and 4 N at a mean 3.49 Å", "Voronoi_volume_A3": 16.5}, "guest_to_neighbours_A": {"Ir": [2.57, 2.6, 2.7, 2.72, 2.73, 2.73, 2.75, 2.76, 2.86], "N": [3.04, 3.41, 3.5, 3.76]}, "guest_Voronoi_volume_A3": 16.6, "largest_move_of_the_host_A": 0.06, "guest_Bader_charge_e": 0.37, "segregation_energy_eV": -0.65}}, {"form": "in place of Ir, 1.1 Å from the plane", "such_places_per_nm2": 0.62, "r²SCAN": {"site_without_the_guest": {"neighbours": "1 N at a mean 2.16 Å, 3 Si at a mean 2.82 Å and 9 Ir at a mean 2.73 Å", "Voronoi_volume_A3": 13.6}, "guest_to_neighbours_A": {"N": [2.18], "Si": [2.58, 2.76, 3.03], "Ir": [2.61, 2.62, 2.69, 2.72, 2.72, 2.74, 2.78, 2.8, 2.91]}, "guest_Voronoi_volume_A3": 13.6, "largest_move_of_the_host_A": 0.05, "guest_Bader_charge_e": 0.43, "segregation_energy_eV": -0.49}}, {"form": "in place of Ir, 0.9 Å from the plane", "such_places_per_nm2": 0.62, "r²SCAN": {"site_without_the_guest": {"neighbours": "1 N at a mean 2.37 Å and 9 Ir at a mean 2.74 Å", "Voronoi_volume_A3": 15.5}, "guest_to_neighbours_A": {"Ir": [2.58, 2.6, 2.73, 2.74, 2.74, 2.75, 2.75, 2.76, 2.87], "N": [2.77], "Si": [3.39, 3.6, 3.77, 3.85]}, "guest_Voronoi_volume_A3": 16.2, "largest_move_of_the_host_A": 0.33, "guest_Bader_charge_e": 0.4, "segregation_energy_eV": -0.47}}, {"form": "in place of Ir, 1.3 Å from the plane (the tightest site)", "such_places_per_nm2": 0.62, "r²SCAN": {"site_without_the_guest": {"neighbours": "1 Si at a mean 2.26 Å, 9 Ir at a mean 2.67 Å and 2 N at a mean 2.92 Å", "Voronoi_volume_A3": 13.4}, "guest_to_neighbours_A": {"Si": [2.25], "Ir": [2.51, 2.55, 2.57, 2.61, 2.62, 2.65, 2.72, 2.81, 2.82], "N": [2.8, 2.8]}, "guest_Voronoi_volume_A3": 13.0, "largest_move_of_the_host_A": 0.27, "guest_Bader_charge_e": 0.17, "segregation_energy_eV": -0.35}}, {"form": "in place of Ir, 1.1 Å from the plane", "such_places_per_nm2": 0.62, "r²SCAN": {"site_without_the_guest": {"neighbours": "1 N at a mean 2.25 Å, 2 Si at a mean 2.62 Å and 9 Ir at a mean 2.73 Å", "Voronoi_volume_A3": 13.7}, "guest_to_neighbours_A": {"N": [2.38], "Si": [2.59, 2.69], "Ir": [2.61, 2.65, 2.67, 2.67, 2.69, 2.7, 2.75, 2.8, 2.84]}, "guest_Voronoi_volume_A3": 13.6, "largest_move_of_the_host_A": 0.15, "guest_Bader_charge_e": 0.4, "segregation_energy_eV": -0.34}}], "lowest_form": {"segregation_energy_eV": {"r²SCAN": -0.79, "PBEsol": -0.82, "RPBE": -0.79}, "agreement": "The methods agree on the sign. In r²SCAN, PBEsol and RPBE the interface binds the guest. They span 0.03 eV, or 4% of the largest."}, "cohesion": {"method": "The cell is parted between its two materials by 13 Å of vacuum, with a dipole correction, and relaxed. The change in the work of separation is the guest's energy on the faces less that in its lowest form at the interface (Rice and Wang's measure), so a positive one strengthens it and a negative one embrittles it. This is ideal brittle parting, with no plasticity, and it matters only as far as the guest gathers there. r²SCAN relaxed 6 of the potential's forms on the faces. The two materials stay joined at the cell's second interface.", "lab_check": "This sort missed its lab check, of the sign of a guest's effect on adhesion. With the guest in the lowest form that counted on either face, r²SCAN (in some cases r²SCAN+rVV10) had the right sign in 12 of 13 cases where it lowers a measured adhesion, and in 6 of 11 where it raises one (3 of 11 before we found values on oxides' faces unsound, and stopped counting them). With the guest kept on the wire's face those were 9 of 13 and 9 of 11. Most of the measurements are loose, and a bare face can be far more reactive than a real one.", "doubts": ["Some of these results are doubtful; see the notes after them."], "with_the_guest_on_the_face_of_the_wire": {"form": "in place of Ir, 2.2 Å beneath the outermost plane of the face of Ir", "r²SCAN": {"site_without_the_guest": {"neighbours": "12 Ir at a mean 2.71 Å", "Voronoi_volume_A3": 14.0}, "guest_to_neighbours_A": {"Ir": [2.66, 2.67, 2.67, 2.68, 2.68, 2.68, 2.71, 2.71, 2.71, 2.72, 2.72, 2.72]}, "guest_Voronoi_volume_A3": 13.8, "largest_move_of_the_host_A": 0.05, "guest_Bader_charge_e": 0.43, "change_in_work_function_eV": -0.01, "segregation_energy_eV": -0.34}, "change_in_work_of_separation_eV_per_guest": {"r²SCAN": 0.45, "PBEsol": 0.51, "RPBE": 0.53}, "at_this_coverage": {"r²SCAN": {"J_m2": 0.05, "percent_of_the_clean_work": 1.9}}, "agreement": "The methods agree on the sign. In r²SCAN, PBEsol and RPBE it raises the work of separation of the interface. They span 0.08 eV, or 15% of the largest.", "on_another_form": "In PBEsol the change is that of another of r²SCAN's forms there, which lies lower in that method."}, "with_the_guest_on_the_face_of_the_other_material": {"form": "added, in the outermost plane of the face of Si3N4", "r²SCAN": {"guest_to_neighbours_A": {"N": [1.95, 2.0], "Si": [2.3, 2.83, 2.87]}, "largest_move_of_the_host_A": 0.39, "guest_Bader_charge_e": 0.58, "change_in_work_function_eV": -0.11, "segregation_energy_eV": 0.13}, "change_in_work_of_separation_eV_per_guest": {"r²SCAN": 0.91, "PBEsol": 0.95, "RPBE": 1.0}, "at_this_coverage": {"r²SCAN": {"J_m2": 0.09, "percent_of_the_clean_work": 3.9}}, "agreement": "The methods agree on the sign. In r²SCAN, PBEsol and RPBE it raises the work of this parting, which isn't the easiest. They span 0.09 eV, or 9% of the largest."}, "notes_on_the_results": {"doubts": ["So its faces are metastable, and the value of a guest that disturbs them is unsure by up to about 0.8 eV.", "The bare Si3N4 is rough and soft. "]}}, "structure": {"about": "The lowest form at the interface, relaxed in r²SCAN, in Å, from the guest outwards. The interface is normal to z.", "cell": [[13.593, 0.0, 0.0], [-6.797, 11.772, 0.0], [-0.662, -0.207, 22.904]], "atoms": "Cu 0.00 0.00 0.00; Ir -2.55 -0.02 0.03; Ir 2.57 -0.06 0.09; Ir 1.33 0.80 -2.17; Ir -0.03 -1.56 -2.24; Ir -1.38 0.81 -2.21; Ir -1.34 -2.38 -0.04; Ir -1.36 2.38 0.01; Ir 1.29 -2.43 0.27; Ir 1.37 2.46 0.01; N 2.26 0.09 2.11; N -2.47 0.34 2.10; N -0.22 -0.95 3.30; Si 0.08 2.76 2.06; N -0.33 -3.11 1.57; Si -1.34 0.42 3.38; Ir 2.65 -1.59 -2.05; Ir -2.68 -1.50 -2.24; Si 1.56 -0.79 3.39; Ir -0.04 3.16 -2.16; N -0.35 1.87 3.48; N 1.90 2.87 2.11; Si 3.11 1.57 2.10; Si -0.95 -2.55 3.25; Ir 4.01 0.77 -2.13; Ir -3.99 -2.35 -0.22; Ir 4.05 2.27 0.02; Si -4.11 0.83 2.01; Ir -0.04 1.59 -4.38; Ir 1.33 -0.79 -4.40; Ir 1.29 -3.93 -2.19; Ir -4.08 2.30 0.01; Ir 4.07 -2.34 0.11; Ir 2.68 3.16 -2.23; Ir -1.39 -0.77 -4.45; Si 2.75 -3.25 2.05; Ir -2.76 3.14 -2.21; Ir -4.11 0.79 -2.21; Ir -1.41 -3.92 -2.24; Ir -0.19 -4.78 0.27; N 2.26 -2.41 3.49; Ir -0.09 4.81 0.12; N -0.31 4.41 2.13; N -2.74 -2.44 3.35; Si -3.93 -2.39 2.04; N 2.02 0.05 4.88; Ir -5.37 -0.08 0.01; Ir 2.67 1.55 -4.41; N -2.30 0.45 4.87; Ir -0.05 -3.13 -4.43; Ir 2.57 -4.78 -0.06; N -4.96 -0.80 2.10; Ir -2.77 4.69 0.00; Ir -2.76 1.57 -4.43; Ir 5.47 0.06 0.11; Ir -2.79 -4.73 -0.10; Ir 2.62 4.84 -0.14; N 4.06 1.61 3.55; Si 0.22 2.74 4.91; Si 2.73 4.52 2.11; N 2.28 -4.95 2.08; N -0.49 -3.46 4.75; N -4.57 1.64 3.48; Si 3.04 1.51 4.93; Ir 4.01 -0.79 -4.37; Ir 5.37 -1.55 -2.17; Ir 2.67 -3.13 -4.37; Ir 4.01 -3.92 -2.16; N 4.51 -3.46 1.97; N 1.99 2.93 4.90; Ir 1.30 3.94 -4.41; Ir -1.42 3.94 -4.41; Ir -4.13 -0.78 -4.40; Ir -1.40 5.53 -2.13; Ir 1.25 5.54 -2.20; Ir -2.77 -3.13 -4.44; Ir -5.49 -1.58 -2.26; Ir -4.13 -3.94 -2.27; Si 0.73 -5.87 2.12; N -0.25 -0.99 6.28; N 6.00 0.24 2.11; Si -0.91 5.25 3.49; Si -4.06 0.66 4.87; Si -1.30 0.44 6.30; Si 2.74 -3.30 4.91; Si 1.51 -0.81 6.31; Ir -0.02 0.04 -6.58; Si -3.73 -2.44 4.84; N -0.46 4.37 4.94; N -0.27 1.89 6.35; Si -3.51 5.31 2.08; Ir -5.50 3.14 -2.21; N 2.20 5.41 3.51; Si 5.76 1.30 3.43; Si -0.97 -2.61 6.25; N -4.78 -0.98 4.82; N -2.66 5.32 3.56; Si 0.23 -5.08 4.88; N -5.04 4.40 2.26; Ir 5.34 -4.65 0.10; Ir 5.37 1.56 -4.38; Ir 1.32 2.37 -6.58; Ir -5.49 4.56 0.09; Ir 1.29 -5.48 -4.38; Ir 6.75 -2.31 -0.04; Ir 1.34 -2.31 -6.63; N 2.25 -2.43 6.34; Ir -1.40 2.37 -6.61; Si -5.38 3.19 3.49; Ir 4.05 3.93 -4.42; Ir -1.38 -5.49 -4.41; Ir -1.40 -2.32 -6.66; N 2.01 -4.92 4.86; Ir -6.83 0.76 -2.16; Ir -4.15 5.47 -2.21; Ir -5.49 1.56 -4.41; Ir -4.15 3.91 -4.42; Ir -2.80 -0.02 -6.65; Si 2.71 4.55 4.94; Ir -6.85 2.35 -0.06; Ir 2.68 0.03 -6.76; N -2.73 -2.45 6.28; Si 6.90 -1.22 2.06; Si 5.51 -3.48 3.42; N 4.50 -3.48 4.88; Ir 5.39 -3.14 -4.41; N 4.04 1.49 6.37; N 6.53 -2.08 3.52; N -4.55 1.51 6.32; N -4.81 4.00 4.94; N 6.30 0.45 4.88; N 2.02 0.05 7.76; Ir 4.03 2.35 -6.59; Ir 4.05 -2.35 -6.59; Ir 6.73 -0.78 -4.41; N -2.29 0.46 7.74; Ir 4.02 -5.50 -4.37; Ir 6.74 -3.94 -2.16; Ir -0.07 -4.68 -6.61; Ir -4.13 -2.30 -6.65; Ir -4.15 2.35 -6.63; Ir -0.03 4.69 -6.74; Si -3.74 5.41 4.94; Si 0.24 2.75 7.80; Si -0.97 5.24 6.35; N -7.09 2.91 3.37; N -0.49 -3.47 7.72; Ir 5.37 0.00 -6.59; Ir 2.67 -4.70 -6.57; Si 3.05 1.50 7.80; Ir 2.68 4.71 -6.61; Ir -2.77 4.69 -6.60; Ir -2.75 -4.72 -6.62; Ir -5.44 -0.02 -6.65; N 2.01 2.93 7.82; Si 7.04 -1.17 4.90; N 2.24 5.42 6.37; N -0.28 -5.92 6.33; Si 5.81 1.32 6.32; Si -4.06 0.63 7.75; N -2.75 5.41 6.37; Si -5.29 3.13 6.36; N 6.53 -4.91 3.44; Ir -1.46 0.79 -8.71; Si 2.73 -3.29 7.79; Si -3.73 -2.43 7.73; N -0.50 4.36 7.78; Ir 0.04 -1.48 -8.82; Ir -6.88 5.49 -2.05; Ir -6.85 3.94 -4.42; Ir -8.21 3.15 -2.19; Si 5.50 -3.48 6.32; N -4.78 -0.99 7.72; Ir 1.44 0.87 -9.00; N -0.25 -1.00 9.22; Si -1.29 0.45 9.18; Si 0.25 -5.09 7.78; N 6.53 -2.03 6.33; Ir 8.15 -4.55 0.19; Si 1.52 -0.80 9.19; Ir 2.75 -1.65 -8.87; Ir -0.08 3.06 -8.92; N 2.01 -4.91 7.80; N -0.26 1.90 9.24; Si 2.73 4.56 7.81; Ir -2.76 -1.58 -8.96; Ir -8.33 4.63 0.18; Si -0.98 -2.63 9.17; N 4.50 -3.45 7.77; Ir 1.34 -3.91 -8.75; Ir 2.67 3.14 -8.76; Ir -1.37 -3.89 -8.82; Ir 8.10 -3.14 -4.43; N -7.06 5.74 3.52; Ir 6.73 -5.50 -4.44; Ir -2.81 3.16 -8.81; Ir 5.40 -4.74 -6.62; Ir 6.76 -2.37 -6.65; Ir -6.87 2.35 -6.56; N 2.23 -2.42 9.22; N 8.76 -3.87 2.10; Ir -5.53 4.72 -6.61; Si -8.14 4.34 3.48; N -2.74 -2.44 9.16; Ir 4.12 0.79 -8.95; N -4.77 -3.88 7.75; Ir -4.13 0.80 -8.96; N -7.06 2.95 6.33; N -4.77 3.98 7.80; Si 8.28 -4.76 3.46; N 4.04 1.49 9.25; Si -3.74 5.43 7.82; N 6.54 -4.91 6.34; N -4.55 1.50 9.19; N -9.14 4.42 2.13; Ir -4.10 -3.88 -8.71; Ir 4.01 -3.95 -8.74; Ir 5.39 -1.62 -8.81; Ir -1.53 5.46 -8.86; Si 7.04 -1.17 7.76; Ir 1.33 5.34 -9.01; Ir -5.50 -1.57 -8.95; Si -0.98 5.23 9.21; N -7.29 0.45 7.76; N 1.97 0.15 10.61; N 8.83 -3.88 4.89; N -2.32 0.47 10.57; Ir -5.61 3.17 -8.80; Si -0.75 0.66 -10.87; Ir 5.25 3.20 -9.02; N 2.25 5.42 9.25; N 0.24 -0.87 -10.93; N -0.25 -5.96 9.22; N 0.38 2.02 -10.80; Si 0.27 2.74 10.72; N -2.74 5.43 9.24; Si -5.26 3.12 9.23; Ir -6.83 0.74 -8.70; Si 2.01 -0.51 -10.92; Ir -4.15 5.52 -8.73; Si -8.10 4.39 6.34; Si -0.50 -2.52 -10.89; N -0.55 -3.56 10.63; Si 3.06 1.53 10.72; Ir -9.55 5.50 -2.25; N -9.11 4.39 4.93; Si 5.49 -3.46 9.21; N -2.17 -2.15 -10.89; Si -4.05 0.58 10.61; N 2.01 2.94 10.82; N 2.75 -2.03 -10.93; N 6.54 -2.03 9.19; Si 8.31 -4.73 6.33; Ir 8.12 -4.73 -6.58; N -0.38 4.37 10.62; Si -3.78 -2.41 10.59; Si 2.68 -3.25 10.73; Ir -8.23 4.70 -6.76; N -4.78 -0.99 10.57; N -3.92 1.57 -10.88; Ir 9.48 -5.50 -4.43; Ir 6.78 -4.04 -8.81; Si 0.24 -5.16 10.72; N 4.81 1.72 -10.80; Si 2.71 4.54 10.72; N -7.04 2.95 9.25; N 4.46 -3.36 10.66; N 2.01 -4.91 10.80; Si -7.78 1.32 9.19; Si -4.41 3.21 -10.85; N -4.75 -3.85 10.57; Si -0.16 5.56 -10.91; N -4.66 3.96 10.67; N 6.53 -4.91 9.25; N -1.85 5.66 -10.92; Ir -6.81 5.61 -8.87; N 2.84 5.70 -10.80; Si -3.68 5.45 10.74; N -9.09 4.40 7.78; Si 7.09 -1.15 10.61; Si 6.15 -3.02 -10.86; N -7.27 0.42 10.58; N -6.21 3.04 -10.91; Si -8.10 4.38 9.21; Si -7.04 1.42 -10.86; N 7.33 -1.78 -10.89; Si 8.31 -4.73 9.19; N 7.21 -4.50 -10.92; Si -7.41 4.39 -10.92; N -6.47 5.81 -10.94; Ir -9.62 5.57 -8.94; N -9.14 4.29 10.62; Si 9.02 -4.41 -10.87"}, "run_times": ["relaxations with the learned potential PET-MAD, which propose the guest's sites, 3 runs (108 to 293 atoms): 158 to 596 s each on 16 vCPUs (AMD EPYC, Intel Xeon).", "r²SCAN relaxation, 3 runs (108 to 109 atoms): 135 to 273 s each on 8 vCPUs (AMD EPYC).", "r²SCAN single point, with a search for lower electronic states, in the DFT code (108 atoms): 302 s on 16 vCPUs (AMD EPYC).", "r²SCAN single point, with a search for lower electronic states, in the DFT code, 3 runs (108 to 293 atoms): 42 to 166 s each on one H200.", "PBEsol stresses of the perfect crystal, for its lattice, in the DFT code (1 atoms): 5 s on 16 vCPUs (AMD EPYC).", "PBEsol single point, with a search for lower electronic states, in the DFT code (108 atoms): 203 s on 16 vCPUs (AMD EPYC).", "PBEsol single point, with a search for lower electronic states, in the DFT code, 3 runs (108 to 293 atoms): 21 to 77 s each on one H200.", "RPBE stresses of the perfect crystal, for its lattice, in the DFT code (1 atoms): 5 s on 16 vCPUs (AMD EPYC).", "RPBE single point, with a search for lower electronic states, in the DFT code (108 atoms): 273 s on 16 vCPUs (Intel Xeon).", "RPBE single point, with a search for lower electronic states, in the DFT code, 3 runs (108 to 293 atoms): 22 to 73 s each on one H200.", "r²SCAN relaxation, 2 runs (293 atoms): 17 to 26 s each on one H200.", "r²SCAN relaxation, 8 runs (293 atoms): 423 to 1,124 s each on 16 vCPUs (AMD EPYC, AMD EPYC 9755, Intel Xeon 6975P-C, Intel Xeon Platinum 8488C).", "r²SCAN single point, with a search for lower electronic states, in the DFT code, 7 runs (293 atoms): 1,658 to 2,686 s each on 32 vCPUs (AMD EPYC, Intel Xeon).", "PBEsol single point, with a search for lower electronic states, in the DFT code, 4 runs (293 to 294 atoms): 54 to 92 s each on one H100.", "RPBE single point, with a search for lower electronic states, in the DFT code, 4 runs (293 to 294 atoms): 49 to 108 s each on one H100.", "r²SCAN relaxation, 7 runs (293 to 294 atoms): 20 to 80 s each on one H100.", "r²SCAN single point, with a search for lower electronic states, in the DFT code, 3 runs (293 to 294 atoms): 172 to 231 s each on one H100."]}